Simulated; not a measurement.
{"formula": "Ni9CuZn2", "space_group": "P4/mmm", "property": "plasma frequency and Fermi velocity", "method": {"name": "r²SCAN", "program": "The DFT code and BoltzTraP2 26.3.1", "known_error": "In our tests on 28 metals, its plasma frequencies missed the measured ones by 13% in the median and were mostly too high, most of all in the magnets Fe and FeSn, at 1.7 and 2.6 times the measured."}, "notes": ["BoltzTraP2 interpolated the bands from 980 irreducible k-points. The sums over the Fermi surface are at 300 K, without spin–orbit coupling. The plasma frequency is Drude's, unscreened. All electrons are taken to have one mean free path λ, which isn't calculated. Correlations that make electrons heavier are left out.", "These are the figures of the magnetic order that is given, and can change much with that order.", "The remaining notes are on the crystal's structure and ground state.", "r²SCAN can give a metal moments that are too large, or that the real one lacks, and can choose the wrong order."], "structure": {"cell": {"a": 3.521, "c": 10.552}, "sites": [["Ni", "1a", 0, 0, 0], ["Ni", "2e", 0, 0.5, 0.5], ["Ni", "2g", 0, 0, 0.3321], ["Ni", "4i", 0, 0.5, 0.1642], ["Cu", "1c", 0.5, 0.5, 0], ["Zn", "2h", 0.5, 0.5, 0.3323]], "relaxed_in": "r²SCAN", "starting_structure": "a calculated one from the Alexandria database"}, "values": {"plasma_frequency_eV": 5.19, "rms_fermi_velocity_1e5_m_per_s": 4.13, "resistivity_times_mean_free_path_1e-16_ohm_m2": 9.07, "lowest_plasma_frequency_eV": 5.15, "highest_plasma_frequency_eV": 5.21, "resistivity_times_mean_free_path_along_best_axis_1e-16_ohm_m2": 9.01, "resistivity_times_mean_free_path_along_worst_axis_1e-16_ohm_m2": 9.2, "spin_polarisation_of_current_percent": 46}, "ground_state": {"method": "r²SCAN", "program": "dft", "energy_above_hull_meV_per_atom": 33, "magnetic_order": "ferromagnetic"}, "notes_on_the_results": {"notes": ["The plasma frequency is 5.21 eV in the ab plane and 5.15 along c, with a root mean square of 5.19.", "The resistivity times λ is 9.01 × 10⁻¹⁶ Ω m² in the ab plane and 9.20 along c, with a harmonic mean of 9.07.", "The mean plasma frequency is 4.43 eV for the majority spin and 2.71 eV for the minority spin, which add in squares. In these sums the two spins have 0.18 and 0.47 states per eV and atom, with root-mean-square velocities of 6.66 and 2.54 × 10⁵ m/s. With one relaxation time, the current's spin polarisation is 46%, in favour of the majority spin."]}, "run_times": {"this_property": ["r²SCAN single point with band energies, 10 runs (12 atoms, 726 k-points, spin-polarised): from 21 s (bands at 72 k-points) to 50 s (bands at 320 k-points) on 16 vCPUs, summing to 5.8 min.", "BoltzTraP2, band interpolation and Boltzmann transport, 4 runs (12 atoms): from 26 s (26 bands, 72 irreducible k-points) to 34 s (28 bands, 371 irreducible k-points) on 4 vCPUs (Intel Xeon), summing to 2.0 min.", "Together these used 1.7 vCPU-hours."]}}